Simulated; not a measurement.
{"formula": "Li3CaP2", "space_group": "Immm", "property": "band gap", "method": {"name": "HSE06, without phonons or spin–orbit coupling, but for the values that name the coupling", "program": "dft", "known_error": "In our tests on 150 semiconductors to which it gave 1 to 4 eV, HSE06 missed the measured gap by 0.3 eV on average, and was up to about 1 eV too narrow in ionic ones."}, "notes": ["HSE06's band edges were sought on its k-mesh, at points where the ground state's bands lie at or near their edges, and where its own levels pointed to a narrower gap. So a place that symmetry doesn't fix is usually taken from those bands, and is only rough.", "Coordinates of k are in the reciprocal axes of the conventional cell."], "values": {"band_gap_eV": 1.53, "gap_type": "indirect", "valence_top_at": "near k = (0, 0.4, 0)", "conduction_bottom_at": "zone-boundary point k = (0.5, 0.5, 0)", "least_direct_gap_eV": 1.81, "least_direct_gap_at": "near k = (0, 0.4, 0)", "band_gap_with_spin_orbit_eV": 1.53}, "structure": {"cell": {"a": 4.115, "b": 7.631, "c": 13.065}, "sites": [["Li", "4g", 0, 0.3367, 0], ["Li", "8l", 0, 0.1847, 0.3376], ["Ca", "4i", 0, 0, 0.139], ["P", "4h", 0, 0.3535, 0.5], ["P", "4j", 0.5, 0, 0.3084]], "relaxed_in": "r²SCAN", "starting_structure": "a calculated one from the Alexandria database"}, "ground_state": {"method": "r²SCAN", "program": "dft", "energy_above_hull_meV_per_atom": 46, "band_gap_eV": 1.16, "magnetic_order": "none"}, "notes_on_the_results": {"notes": ["Spin–orbit coupling doesn't change the gap in r²SCAN on this structure, and so is taken not to change HSE06's."]}, "run_times": {"this_property": ["HSE06 single point with band energies (12 atoms, 80 k-points, bands at 5 k-points): 19 s on 16 vCPUs (Intel Xeon).", "r²SCAN+SOC single point with band energies (12 atoms, 48 k-points, with a search for the band edges over many further k-points): 10 s on 16 vCPUs (Intel Xeon).", "Together these used 7.7 vCPU-minutes.", "Of these, the runs added for a study of the band edges with spin–orbit coupling (methods run: r²SCAN+SOC) used 2.7 vCPU-minutes.", "A calculation may also rest on runs that weren't added for it."]}}